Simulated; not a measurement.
{"formula": "SrMg2As2", "space_group": "P-3m1", "property": "phonon spectrum", "method": {"name": "harmonic phonons by finite displacements in r²SCAN+rVV10", "program": "The DFT code for the forces and phonopy 4.13 for the interpolation, with our own scripts for the force constants and sums", "known_error": "In our tests of r²SCAN on insulators without moments, the highest optical frequency at Γ, without any longitudinal shift, was typically 1.3% from the measured one (91 crystals) and the entropy at 298 K 1.2% (62), with nine in ten within about 6 and 4%, but one soft polar mode was 30% too low."}, "notes": ["The force constants are from frozen waves at 8 distinct wavevectors, on a superlattice that is at least 14 Å across.", "The LO–TO splitting is from Born charges and ε∞ found by perturbation theory with r²SCAN.", "The optical frequencies at Γ are without the shift of the longitudinal modes.", "The sums over the modes are given whether or not the crystal survives to each temperature, and leave out anharmonicity and thermal expansion.", "An instability between the calculated wavevectors could be missed, as could a weak one to a uniform strain.", "The Debye temperature is that of a Debye spectrum with the same mean frequency, and can lie far from the usual one, which rests on the sound waves.", "The dispersion's lines are in the reciprocal axes of the conventional cell, and run from Γ up to the wave that doubles the primitive cell. A point with * is interpolated, which is least sure for the lowest branches, and can make a real mode imaginary. At ζ = 0 the longitudinal modes have their shift for that direction.", "The remaining notes are on the crystal's structure and ground state.", "The gap in r²SCAN+rVV10 is typically 20 to 30% too narrow, by our tests."], "values": {"has_imaginary_modes": false, "highest_frequency_cm-1": 323, "optical_frequencies_at_gamma_cm-1": [111, 111, 117, 117, 147, 172, 252, 252, 253, 272, 272, 276], "highest_longitudinal_frequency_at_gamma_cm-1": 304, "frequencies_at_zone_boundary_cm-1": {"A": [68, 68, 73, 73, 100, 117, 130, 130, 192, 253, 253, 259, 271, 271, 304], "L": [83, 88, 108, 110, 133, 139, 144, 173, 175, 219, 220, 237, 267, 290, 323], "M": [92, 98, 103, 117, 124, 137, 150, 171, 173, 217, 226, 236, 268, 290, 309]}, "dispersion_cm-1": {"(ζ, 0, 0)": {"ζ = 0": [0, 0, 0, 111, 111, 117, 128, 147, 172, 252, 253, 272, 272, 276, 299], "ζ = 1/8*": [33, 37, 57, 114, 118, 120, 129, 145, 172, 248, 250, 253, 270, 289, 300], "ζ = 1/4": [60, 69, 103, 113, 127, 127, 131, 150, 170, 231, 239, 243, 269, 295, 304], "ζ = 3/8*": [79, 94, 107, 117, 125, 135, 144, 164, 170, 219, 232, 238, 268, 293, 308], "ζ = 1/2": [92, 98, 103, 117, 124, 137, 150, 171, 173, 217, 226, 236, 268, 290, 309]}, "(ζ, ζ, 0)": {"ζ = 0": [0, 0, 0, 111, 111, 117, 128, 147, 172, 252, 253, 272, 272, 276, 299], "ζ = 1/6*": [71, 80, 110, 115, 127, 128, 135, 151, 170, 229, 231, 244, 270, 296, 298], "ζ = 1/4": [96, 103, 114, 115, 128, 144, 151, 162, 169, 218, 219, 237, 271, 294, 295], "ζ = 1/3*": [107, 109, 109, 117, 139, 139, 161, 167, 167, 214, 214, 233, 272, 292, 292], "ζ = 1/2": [92, 98, 103, 117, 124, 137, 150, 171, 173, 217, 226, 236, 268, 290, 309]}, "(0, 0, ζ)": {"ζ = 0": [0, 0, 0, 111, 111, 117, 117, 172, 182, 252, 252, 253, 272, 272, 304], "ζ = 1/8*": [19, 19, 28, 106, 106, 122, 122, 165, 186, 252, 252, 254, 272, 272, 304], "ζ = 1/4*": [37, 37, 56, 96, 96, 126, 126, 150, 189, 253, 253, 256, 271, 271, 304], "ζ = 3/8*": [54, 54, 82, 84, 84, 129, 129, 132, 191, 253, 253, 258, 271, 271, 304], "ζ = 1/2": [68, 68, 73, 73, 100, 117, 130, 130, 192, 253, 253, 259, 271, 271, 304]}}, "density_of_states": {"bin_width_cm-1": 20, "percent_of_modes": [0, 0, 1, 3, 9, 13, 13, 9, 10, 0, 5, 10, 5, 7, 7, 6, 0]}, "mean_frequency_cm-1": 178, "mean_frequency_by_element_cm-1": {"Sr": 113, "Mg": 240, "As": 149}, "debye_temperature_of_the_mean_frequency_K": 342, "widest_gap_cm-1": 19, "branch_groups": [{"branches": 9, "range_cm-1": [0, 192], "kinetic_energy_percent": {"As": 57, "Sr": 33, "Mg": 10}}, {"branches": 6, "range_cm-1": [211, 323], "kinetic_energy_percent": {"Mg": 85, "As": 14}}], "zero_point_energy_meV_per_atom": 33.1, "vibrational_free_energy_meV_per_atom": {"50 K": 33, "100 K": 29, "200 K": 12, "298 K": -16, "600 K": -145, "1000 K": -376}, "vibrational_entropy_J_per_K_mol_atoms": {"50 K": 2.7, "100 K": 10.1, "200 K": 23.0, "298 K": 32.0, "600 K": 48.8, "1000 K": 61.4}, "isochoric_heat_capacity_J_per_K_mol_atoms": {"50 K": 6.4, "100 K": 15.0, "200 K": 21.5, "298 K": 23.3, "600 K": 24.5, "1000 K": 24.8}, "isochoric_specific_heat_at_298_K_J_per_g_K": 0.406, "mean_on_site_force_constant_N_per_m": {"Sr": 72, "Mg": 88, "As": 111}, "rms_displacement_along_one_axis_at_298_K_Å": {"Sr": 0.092, "Mg": 0.096, "As": 0.084}, "rms_displacement_along_one_axis_at_0_K_Å": {"Sr": 0.043, "Mg": 0.057, "As": 0.042}, "rms_displacement_by_axis_at_298_K_Å": {"Sr": {"c": 0.092, "perpendicular to c": 0.093}, "Mg": {"c": 0.094, "perpendicular to c": 0.096}, "As": {"c": 0.085, "perpendicular to c": 0.084}}}, "structure": {"cell": {"a": 4.402, "c": 7.381}, "sites": [["Sr", "1a", 0, 0, 0], ["Mg", "2d", "1/3", "2/3", 0.3714], ["As", "2d", "1/3", "2/3", 0.7381]], "relaxed_in": "r²SCAN+rVV10", "starting_structure": "a calculated one from the Materials Project"}, "ground_state": {"method": "r²SCAN+rVV10", "program": "dft", "energy_above_hull_meV_per_atom": 0, "magnetic_order": "none"}, "notes_on_the_results": {"notes": ["The zone's boundary is listed only where a wave doubles the cell. The softest mode there has 59% of its kinetic energy on Sr and 36% on As, and moves the atoms mostly perpendicular to c. Sr moves furthest."]}, "run_times": {"this_property": ["r²SCAN+rVV10 single point, 7 runs (5 atoms, 288 k-points): 10 to 61 s each on 4 vCPUs (AMD EPYC), summing to 5.5 min.", "r²SCAN+rVV10 single point, 34 runs: from 26 s (10 atoms, 144 k-points) to 1.8 min (20 atoms, 72 k-points) on 16 vCPUs, summing to 32 min.", "r²SCAN DFPT permittivity and Born charges with their ground state (5 atoms, 144 k-points, 600-point k-mesh for the field's response in a reduced basis): 1.7 min on 4 vCPUs (AMD EPYC).", "phonopy, phonon spectrum and thermal properties from given force constants (5 atoms): 2 s on 4 vCPUs (AMD EPYC).", "phonopy, phonon density of states from given force constants (5 atoms): 2 s on 4 vCPUs (AMD EPYC).", "phonopy, phonon dispersion from given force constants (5 atoms): 1 s on 4 vCPUs (AMD EPYC).", "Together these used 9.0 vCPU-hours."]}}